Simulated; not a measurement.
{"formula": "C16H28Cl6MnN4", "space_group": "P-1", "property": "band gap", "method": {"name": "HSE06, without phonons or spin–orbit coupling", "program": "dft"}, "notes": ["The least direct gap is taken within one spin.", "Excitations within a partly filled d shell can absorb light far below this gap.", "Coordinates of k are in the reciprocal axes of the conventional cell.", "The remaining notes are on the crystal's structure and ground state.", "r²SCAN+rVV10 can choose the wrong magnetic order, or give one to a crystal that really has none."], "caution": "The crystal's structure or ground state is in some doubt; see the notes after the results.", "structure": {"cell": {"a": 7.429, "b": 8.263, "c": 10.434, "alpha": 101.92, "beta": 99.7, "gamma": 112.48}, "sites": [["N", "2i", 0.1769, 0.4127, 0.8314], ["N", "2i", 0.4203, 0.9712, 0.8162], ["H", "2i", 0.0891, 0.4134, 0.2546], ["H", "2i", 0.1071, 0.2799, 0.8357], ["H", "2i", 0.0922, 0.8795, 0.5305], ["H", "2i", 0.1196, 0.4929, 0.8841], ["H", "2i", 0.206, 0.321, 0.637], ["H", "2i", 0.2479, 0.5532, 0.6885], ["H", "2i", 0.2671, 0.9283, 0.805], ["H", "2i", 0.3286, 0.4688, 0.8815], ["H", "2i", 0.3612, 0.9364, 0.287], ["H", "2i", 0.3792, 0.2202, 0.4192], ["H", "2i", 0.4393, 0.5029, 0.3759], ["H", "2i", 0.433, 0.1219, 0.6782], ["H", "2i", 0.4672, 0.8759, 0.8417], ["H", "2i", 0.4944, 0.0879, 0.8981], ["Mn", "1a", 0, 0, 0], ["C", "2i", 0.0663, 0.6408, 0.3851], ["C", "2i", 0.1504, 0.4146, 0.6869], ["C", "2i", 0.1654, 0.5349, 0.3423], ["C", "2i", 0.1685, 0.7964, 0.4974], ["C", "2i", 0.3642, 0.5855, 0.4119], ["C", "2i", 0.3673, 0.8459, 0.5692], ["C", "2i", 0.4652, 0.7395, 0.5256], ["C", "2i", 0.4749, 0.0125, 0.6915], ["Cl", "2i", 0.0111, 0.0218, 0.244], ["Cl", "2i", 0.1419, 0.7644, 0.9953], ["Cl", "2i", 0.3696, 0.2659, 0.0726]], "relaxed_in": "r²SCAN+rVV10", "starting_structure": "a measured one from the Crystallography Open Database"}, "values": {"band_gap_eV": 4.29, "gap_type": "indirect", "valence_top_at": "zone-boundary point k = (0.5, −0.5, 0)", "conduction_bottom_at": "zone-boundary point k = (0.5, 0, 0)", "least_direct_gap_eV": 4.32, "least_direct_gap_at": "zone-boundary point k = (0.5, 0, 0)"}, "ground_state": {"method": "r²SCAN+rVV10", "program": "dft", "energy_above_hull_meV_per_atom": 107, "band_gap_eV": 2.95, "magnetic_order": "ferromagnetic", "kind_of_order_is_decided_in_this_method": false}, "notes_on_the_results": {"notes": ["Both edges belong to the majority spin.", "The remaining notes are on the crystal's structure and ground state.", "The magnetic order is undecided, since the lowest states are too close to rank with confidence. The spins lie 7.4 Å or more apart and hardly couple, so they would be paramagnetic at all but the lowest temperatures."], "on_the_method": {"known_error": "We have no test on such salts of divalent manganese, and in our tests on ten ionic halides without moments, to which it gave 4 to 6 eV, HSE06 was 1.1 to 2.6 eV narrower than the measured band gap."}}, "run_times": {"this_property": ["HSE06 single point with band energies (55 atoms, 18 k-points, bands at 6 k-points, spin-polarised): 86 s on 32 vCPUs (Intel Xeon)."]}}